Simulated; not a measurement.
{"formula": "CaNb2O6", "space_group": "Pbcn", "property": "Seebeck coefficient against doping and temperature", "of": {"carriers": "holes"}, "method": {"name": "Boltzmann equation at a constant relaxation time, on r²SCAN's bands with spin–orbit coupling", "program": "The DFT code and BoltzTraP2 26.3.1", "known_error": "In our only tests with gaps over 1 eV in r²SCAN, on three oxides and TiCoSb, whose gaps reach 2.2 eV, it fell short of all 14 measured coefficients, typically by a third. Our checks add no k-points between the lines that a note describes, so a value can occasionally be off by several times what they show, above all where many bands cross near an edge, as in a supercell."}, "notes": ["Each mass is that of one parabolic band with as many holes and the same conductivity or Seebeck coefficient.", "The values without an axis are for grains of all orientations side by side.", "While one sign of carrier conducts, the coefficient depends on how the relaxation time changes with energy, and not on its length. The second set of values has scattering in proportion to the density of states, which in doped crystals missed measurements by more, nearly always falling short, and sometimes had the wrong sign.", "Doping only moves the Fermi level in the static crystal's bands, which is crude at 10²¹ per cm³. Phonon drag and polarons are left out, and whether the crystal can be so doped or so heated isn't calculated.", "The remaining notes are on the crystal's structure and ground state.", "In a wide-gap oxide of Ti, V, Nb, Ta, Mo or W, the gap in r²SCAN is typically 0 to 15% below the measured edge of absorption, by our tests."], "caution": "Some of these results are doubtful; see the notes after them.", "values": {"net_doping_per_cm3": [1e+18, 1e+19, 1e+20, 1e+21], "seebeck_coefficient_microvolt_per_K": {"300 K": [710, 512, 316, 143], "600 K": [817, 618, 421, 230], "900 K": [870, 672, 474, 279]}, "seebeck_coefficient_with_scattering_by_density_of_states_microvolt_per_K": {"300 K": [638, 439, 244, 65], "600 K": [741, 542, 345, 156], "900 K": [806, 608, 410, 217]}, "seebeck_coefficient_by_axis_microvolt_per_K": {"a": {"300 K": [null, null, null, null], "600 K": [null, null, null, null], "900 K": [null, null, null, null]}, "b": {"300 K": [707, 509, 314, 148], "600 K": [839, 641, 444, 257], "900 K": [903, 705, 507, 313]}, "c": {"300 K": [716, 518, 322, 144], "600 K": [810, 611, 414, 221], "900 K": [856, 658, 460, 264]}}, "conductivity_over_relaxation_time_1e18_per_ohm_m_s": {"300 K": [0.0077, 0.077, 0.75, 6.3], "600 K": [0.0046, 0.046, 0.45, 4.1], "900 K": [0.0033, 0.033, 0.33, 3.1]}, "conductivity_over_relaxation_time_by_axis_1e18_per_ohm_m_s": {"a": {"300 K": [null, null, null, null], "600 K": [null, null, null, null], "900 K": [null, null, null, null]}, "b": {"300 K": [0.0054, 0.054, 0.52, 4.2], "600 K": [0.0034, 0.034, 0.34, 3.2], "900 K": [0.0029, 0.029, 0.28, 2.8]}, "c": {"300 K": [0.014, 0.14, 1.3, 12], "600 K": [0.0081, 0.081, 0.8, 7.3], "900 K": [0.0056, 0.056, 0.56, 5.2]}}, "fermi_level_below_the_valence_band_top_eV": {"300 K": [-0.15, -0.09, -0.03, 0.05], "600 K": [-0.37, -0.26, -0.14, -0.01], "900 K": [-0.62, -0.44, -0.27, -0.08]}, "conductivity_mass_in_electron_masses": {"300 K": [3.7, 3.7, 3.7, 4.5], "600 K": [6.1, 6.1, 6.2, 6.8], "900 K": [8.5, 8.5, 8.5, 9.0]}, "seebeck_mass_in_electron_masses": {"300 K": [5.3, 5.3, 5.4, 5.7], "600 K": [6.1, 6.1, 6.1, 6.2], "900 K": [6.2, 6.2, 6.2, 6.2]}, "highest_power_factor_over_relaxation_time_1e10_W_per_m_K2_s": {"300 K": 13, "600 K": 22, "900 K": 24}, "doping_at_that_power_factor_per_cm3": {"300 K": 8e+20, "600 K": 1e+21, "900 K": 1e+21}, "seebeck_coefficient_at_that_power_factor_microvolt_per_K": {"300 K": 158, "600 K": 230, "900 K": 279}, "gap_of_these_bands_eV": 4.22}, "structure": {"cell": {"a": 15.001, "b": 5.783, "c": 5.218}, "sites": [["Ca", "4c", 0, 0.2224, 0.25], ["Nb", "8d", 0.1651, 0.3137, 0.7008], ["O", "8d", 0.0883, 0.0985, 0.5953], ["O", "8d", 0.0997, 0.4305, 0.9913], ["O", "8d", 0.243, 0.3599, 0.3766]], "relaxed_in": "r²SCAN", "starting_structure": "a measured one from the Crystallography Open Database"}, "ground_state": {"method": "r²SCAN", "program": "dft", "energy_above_hull_meV_per_atom": 0, "magnetic_order": "none"}, "notes_on_the_results": {"notes": ["The bands have a gap of 4.22 eV, against a gap of 4.23 eV without spin–orbit coupling.", "The sums count the calculated bands' states within 1.2 eV of the band edges, with BoltzTraP2's limit on the Fermi function's argument (fd._FD_XMAX) set to 60. For the second set, our script finds the mean squared velocity at each energy in bins of 0.005 meV, on up to eight randomly shifted k-meshes.", "BoltzTraP2 interpolated the bands from 360 k-points that symmetry leaves distinct, and misses further points near the edges by about 2 meV. The crystal's lattice planes lie up to 15.0 Å apart, so each k-point near a band edge was put on a line of 16 across the zone, at right angles to those planes. As a check, the sums were repeated with lines of half as many, and with a Fourier series that is smoother from one line to the next, each time with other random shifts. That changes the given tables of Seebeck coefficients and conductivities by 3% or less, with a coefficient's size taken as at least 86 μV/K and at most 500. Any that it changes by over 5%, or doesn't give, is null, as is an axis's coefficient wherever its conductivity is. So is any mass or power factor that rests on one, or itself changes by over 10%, or whose best doping isn't settled.", "The highest power factor is sought among the dopings of 10¹⁷ to 10²¹ per cm³ that give the coefficient the carriers' own sign, and leave the Fermi level within 0.5 eV of the gap. At 600 and 900 K it is still rising at one of those limits."]}, "run_times": {"this_property": ["r²SCAN+SOC single point with band energies, 5 runs (36 atoms, 24 k-points): from 47 s (bands at 27 k-points) to 5.9 min (bands at 97 k-points) on 16 vCPUs, summing to 18 min.", "BoltzTraP2, band interpolation and Boltzmann transport, 3 runs (36 atoms, 42 bands): from 34 s (200 irreducible k-points) to 49 s (360 irreducible k-points) on 4 vCPUs (AMD EPYC), summing to 2.1 min.", "Together these used 4.9 vCPU-hours."]}}